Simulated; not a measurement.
{"formula": "Ba3SbN", "space_group": "P6_3/mmc", "property": "Seebeck coefficient against doping and temperature", "of": {"carriers": "holes"}, "method": {"name": "Boltzmann equation at a constant relaxation time, on r²SCAN's bands with spin–orbit coupling and without rVV10", "program": "The DFT code and BoltzTraP2 26.3.1", "known_error": "In our tests on 18 doped crystals with gaps under 1 eV in r²SCAN, it missed 76 measured coefficients by 24 μV/K in the median, and nine in ten by under 100."}, "notes": ["BoltzTraP2 interpolated the bands from 45 k-points that symmetry leaves distinct, and misses further points near the edges by about 1 meV.", "Each mass is that of one parabolic band with as many holes and the same conductivity or Seebeck coefficient. Those are of the holes alone, and count the undoped crystal's own among them.", "The values without an axis are for grains of all orientations side by side.", "While one sign of carrier conducts, the coefficient depends on how the relaxation time changes with energy, and not on its length. The second set of values has scattering in proportion to the density of states, which in doped crystals missed measurements by more, nearly always falling short, and sometimes had the wrong sign.", "Doping only moves the Fermi level in the static crystal's bands, which is crude at 10²¹ per cm³. Phonon drag and polarons are left out, and whether the crystal can be so doped or so heated isn't calculated.", "The remaining notes are on the crystal's structure and ground state.", "Without spin–orbit coupling, a narrow gap in r²SCAN+rVV10 of a compound of Sb, Te, Hg or Tl can be too wide as well as too narrow."], "caution": "Some of these results are doubtful; see the notes after them.", "values": {"net_doping_per_cm3": [1e+18, 1e+19, 1e+20, 1e+21], "seebeck_coefficient_microvolt_per_K": {"300 K": [336, 160, 68, 45], "600 K": [460, 272, 131, 78], "900 K": [537, 363, 198, 106]}, "seebeck_coefficient_with_scattering_by_density_of_states_microvolt_per_K": {"300 K": [268, 95, 11, -41], "600 K": [367, 177, 36, -45], "900 K": [436, 248, 79, -31]}, "seebeck_coefficient_by_axis_microvolt_per_K": {"a": {"300 K": [341, 168, 78, 43], "600 K": [476, 288, 144, 76], "900 K": [545, 379, 211, 106]}, "c": {"300 K": [331, 152, 53, 49], "600 K": [441, 252, 110, 82], "900 K": [525, 339, 177, 107]}}, "conductivity_over_relaxation_time_1e18_per_ohm_m_s": {"300 K": [0.089, 0.81, 5.7, 25], "600 K": [0.068, 0.65, 5.0, 23], "900 K": [0.05, 0.47, 3.9, 21]}, "conductivity_over_relaxation_time_by_axis_1e18_per_ohm_m_s": {"a": {"300 K": [0.067, 0.62, 5.2, 27], "600 K": [0.056, 0.54, 4.6, 24], "900 K": [0.044, 0.42, 3.7, 21]}, "c": {"300 K": [0.13, 1.2, 6.8, 21], "600 K": [0.093, 0.87, 5.8, 21], "900 K": [0.061, 0.58, 4.4, 20]}}, "undoped_seebeck_coefficient_microvolt_per_K": {"600 K": 66, "900 K": -11}, "undoped_seebeck_coefficient_with_scattering_by_density_of_states_microvolt_per_K": {"600 K": 517, "900 K": 305}, "undoped_seebeck_coefficient_by_axis_microvolt_per_K": {"a": {"600 K": -175, "900 K": -141}, "c": {"600 K": 611, "900 K": 318}}, "undoped_conductivity_over_relaxation_time_1e18_per_ohm_m_s": {"600 K": 0.00023, "900 K": 0.011}, "undoped_conductivity_over_relaxation_time_by_axis_1e18_per_ohm_m_s": {"a": {"600 K": 0.00024, "900 K": 0.012}, "c": {"600 K": 0.00022, "900 K": 0.0093}}, "undoped_carriers_of_each_sign_per_cm3": {"600 K": 1900000000000000.0, "900 K": 1.2e+17}, "fermi_level_below_the_valence_band_top_eV": {"300 K": [-0.03, 0.04, 0.18, 0.43], "600 K": [-0.14, -0.01, 0.15, 0.39], "900 K": [-0.29, -0.11, 0.09, 0.35]}, "conductivity_mass_in_electron_masses": {"300 K": [0.32, 0.35, 0.49, 1.1], "600 K": [0.41, 0.43, 0.56, 1.2], "900 K": [0.58, 0.6, 0.72, 1.4]}, "seebeck_mass_in_electron_masses": {"300 K": [0.29, 0.31, 0.5, 1.5], "600 K": [0.39, 0.41, 0.55, 1.4], "900 K": [0.54, 0.56, 0.68, 1.3]}, "highest_power_factor_over_relaxation_time_1e10_W_per_m_K2_s": {"300 K": 5.1, "600 K": 14, "900 K": 23}, "doping_at_that_power_factor_per_cm3": {"300 K": 1e+21, "600 K": 1e+21, "900 K": 1e+21}, "seebeck_coefficient_at_that_power_factor_microvolt_per_K": {"300 K": 45, "600 K": 78, "900 K": 106}, "with_a_coefficient_of_at_least_100_microvolt_per_K": {"highest_power_factor_over_relaxation_time_1e10_W_per_m_K2_s": {"300 K": 2.3, "600 K": 9.4}, "doping_at_that_power_factor_per_cm3": {"300 K": 3e+19, "600 K": 2e+20}, "seebeck_coefficient_at_that_power_factor_microvolt_per_K": {"300 K": 100, "600 K": 101}}, "gap_of_these_bands_eV": 0.98}, "structure": {"cell": {"a": 7.529, "c": 6.627}, "sites": [["Ba", "6h", 0.8396, 0.6792, 0.25], ["Sb", "2c", "1/3", "2/3", 0.25], ["N", "2a", 0, 0, 0]], "relaxed_in": "r²SCAN+rVV10", "starting_structure": "a calculated one from the Materials Project"}, "ground_state": {"method": "r²SCAN+rVV10", "program": "dft", "energy_above_hull_meV_per_atom": 0, "magnetic_order": "none"}, "notes_on_the_results": {"notes": ["The undoped crystal's own electrons and holes change the coefficient by 10 μV/K or more up to 10¹⁸ per cm³ at 900 K, and the second set's often at heavier doping and lower temperature too. Those values hang on the gap, and on giving electrons and holes the same relaxation time. r²SCAN usually makes a gap too narrow. HSE06 gives these bands a gap of 1.30 eV.", "The bands have a gap of 0.98 eV, against a gap of 1.07 eV without spin–orbit coupling.", "Within 0.3 eV of their top, the valence bands have maxima at Γ (one valley) and at Γ (one valley, 0.13 eV lower).", "The undoped values hang on the gap, and the coefficient above all on the assumption that electrons and holes have the same relaxation time. At 900 K the two sets disagree even in its sign, so the bands alone don't settle it. At 600 K they hold only for a perfect crystal, since a real one's defects can outnumber so few carriers. At 300 K the gap is too wide for the sums to give them.", "The highest power factor is sought among the dopings of 10¹⁷ to 10²¹ per cm³ that give the coefficient the carriers' own sign, and leave the Fermi level within 0.5 eV of the gap. At 300, 600 and 900 K it is still rising at one of those limits. At 300 and 600 K its coefficient is under 100 μV/K in size, so the carriers' own conduction of heat would leave a poor thermoelectric.", "The remaining notes are on the crystal's structure and ground state.", "Learned potentials relaxed some other structures of this formula and put them higher, and DFT didn't calculate them, so one may still be lower."]}, "run_times": {"this_property": ["r²SCAN single point, 2 runs (10 atoms): 8 s (36 k-points) and 11 s (150 k-points) on 4 vCPUs.", "r²SCAN single point with band energies, 2 runs (10 atoms, 36 k-points): 10 s (bands at 3 k-points) and 16 s (bands at 40 k-points) on 4 vCPUs (AMD EPYC).", "r²SCAN+SOC single point with band energies, 3 runs (10 atoms, 36 k-points): from 12 s (bands at 16 k-points) to 18 s (bands at 29 k-points) on 16 vCPUs (AMD EPYC), summing to 45 s.", "BoltzTraP2, band interpolation and Boltzmann transport (10 atoms, 14 bands, 45 irreducible k-points): 4 s on 4 vCPUs (Intel Xeon).", "BoltzTraP2, band interpolation and search for valleys (10 atoms, 14 bands, 45 irreducible k-points): 2 s on 4 vCPUs (Intel Xeon).", "Together these used 15 vCPU-minutes."]}}